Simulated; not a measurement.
{"formula": "NaGdTe4", "space_group": "P4/nbm", "property": "effective masses", "method": {"name": "r²SCAN+rVV10 without spin–orbit coupling or phonons, as the bare bands' conductivity masses, averaged over each edge's carriers at 300 K", "program": "The DFT code and BoltzTraP2 26.3.1", "known_error": "We have no test on magnets, whose masses depend strongly on the functional."}, "notes": ["A carrier's mass is the harmonic mean over directions.", "The distance to the next band is the least at one k-point, among the states within 0.1 eV of the edge.", "Spin–orbit coupling on its heavy atoms can change the masses markedly.", "The moments are held in their order, which a real crystal may have lost at 300 K. Another order, even of nearly the same energy, can halve or double a heavy mass.", "The remaining notes are on the crystal's structure and ground state.", "r²SCAN+rVV10 can choose the wrong magnetic order, or give one to a crystal that really has none."], "caution": "Some of these results are doubtful; see the notes after them.", "structure": {"origin_choice": 2, "cell": {"a": 6.806, "c": 7.957}, "sites": [["Na", "2a", 0.25, 0.25, 0], ["Gd", "2b", 0.25, 0.25, 0.5], ["Te", "8m", 0.1049, 0.8951, 0.2639]], "relaxed_in": "r²SCAN+rVV10", "starting_structure": "a calculated one, made by putting other elements into a structure from the Materials Project or the Crystallography Open Database and relaxing it with the learned potential PET-OMat"}, "values": {"electron_mass_mₑ": 0.76, "electron_masses_by_direction_mₑ": {"in the ab plane": 0.51, "along c": 15}, "electron_density_of_states_mass_mₑ": 3.0, "effective_density_of_conduction_states_at_300_K_per_cm3": 1.3e+20, "distance_to_the_next_conduction_band_of_its_spin_eV": 0.0, "hole_mass_mₑ": 0.45, "hole_masses_by_direction_mₑ": {"in the ab plane": 0.31, "along c": 8.6}, "hole_density_of_states_mass_mₑ": 0.83, "effective_density_of_valence_states_at_300_K_per_cm3": 1.9e+19, "distance_to_the_next_valence_band_of_its_spin_eV": 0.58}, "ground_state": {"method": "r²SCAN+rVV10", "program": "dft", "energy_above_hull_meV_per_atom": 17, "magnetic_order": "antiferromagnetic"}, "notes_on_the_results": {"notes": ["The gap of these bands, 0.39 eV, is well under HSE06's, 0.66, so their edges may be other states than the real ones, or have other shapes.", "The magnetic cell is twice as large as the crystal's primitive cell. That folds the bands, so the next band can be the same one, brought from another wavevector.", "The remaining notes are on the crystal's structure and ground state.", "In r²SCAN+rVV10, a gap as narrow as this crystal's is often half the real one, or less."]}, "run_times": {"this_property": ["r²SCAN+rVV10 single point with band energies, 7 runs (24 atoms, 48 k-points, spin-polarised): from 27 s (bands at 2 k-points) to 9.5 min (bands at 320 k-points) on 16 vCPUs (Intel Xeon), summing to 32 min.", "BoltzTraP2, band interpolation and Boltzmann transport (24 atoms, 18 bands, 616 irreducible k-points): 10 s on 4 vCPUs (AMD EPYC).", "Together these used 8.6 vCPU-hours."]}}